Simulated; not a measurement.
{"formula": "NaPbYCl6", "space_group": "P-31c", "property": "relaxed structure and formation energy", "method": {"name": "r²SCAN+rVV10", "program": "dft"}, "notes": ["A learned potential took the relaxation's first steps, and DFT finished it. No distortion of lower symmetry was looked for, except any that an order of spins or orbitals brings, so the crystal may be unstable against one.", "The values with spin–orbit coupling rest on a further run, with no atom moved. All the others leave it out. In our tests on four compounds of Pb, formation energies lay 0.12 eV per atom below measured enthalpies on average without the coupling, and 0.03 below with it.", "The hull is built from a list of measured and predicted phases of these elements, in the same method. Most of those were relaxed by a learned potential and then loosely by DFT, which in a few left the potential's cell as it was.", "In our tests the cohesive energies of 22 transition metals missed by 0.4 eV per atom on average, and a compound carries its elements' errors in proportion.", "Without spin–orbit coupling, which lowers free atoms of Tl, Pb, Bi and Po, the cohesive energy is too high.", "The formation energy is relative to bcc Na, fcc Pb, hcp Y (ferromagnetic in r²SCAN+rVV10, unlike the real metal; the moments lower that metal by about 40 meV per Y atom) and Cl₂ molecules.", "Our list of phases has no other structure of this formula, so none was compared.", "The gap of a halide in r²SCAN+rVV10 is typically 25 to 35% too narrow, by our tests.", "With spin–orbit coupling a gap in r²SCAN+rVV10 is usually too narrow, so it needn't be nearer the real one than the gap without."], "structure": {"cell": {"a": 6.906, "c": 12.255}, "sites": [["Na", "2c", "1/3", "2/3", 0.25], ["Pb", "2b", 0, 0, 0], ["Y", "2d", "2/3", "1/3", 0.25], ["Cl", "12i", 0.0121, 0.3576, 0.6283]], "relaxed_in": "r²SCAN+rVV10", "before_relaxation": {"source": "a calculated one from the Alexandria database", "space_group": "P-31c", "cell": {"a": 7.029, "c": 12.499}, "sites": [["Na", "2c", "1/3", "2/3", 0.25], ["Pb", "2b", 0, 0, 0], ["Y", "2d", "2/3", "1/3", 0.25], ["Cl", "12i", 0.0179, 0.3568, 0.63]]}}, "values": {"formation_energy_eV_per_atom": -2.143, "energy_above_hull_meV_per_atom": 26, "cohesive_energy_eV_per_atom": 3.97, "band_gap_eV": 4.29, "gap_is_direct": false, "least_direct_gap_eV": 4.57, "density_g_per_cm3": 3.49, "volume_Å3_per_atom": 28.12, "magnetic_order": "none", "formation_energy_with_spin_orbit_eV_per_atom": -2.106, "band_gap_with_spin_orbit_eV": 3.56, "least_direct_gap_with_spin_orbit_eV": 3.65, "dimensions_of_bonding": 3, "is_polar": false, "nearest_neighbours_Å": {"Y–Cl": 2.64, "Na–Cl": 2.75, "Pb–Cl": 2.89}, "neighbours": {"Na": "6 Cl at 2.75 Å [NaCl₆ octahedron, angles 82 to 93°]", "Pb": "6 Cl at 2.89 Å [PbCl₆ octahedron, angles 87 to 93°]", "Y": "6 Cl at 2.64 Å [YCl₆ octahedron]", "Cl": "1 Y at 2.64 Å, 1 Na at 2.75 Å and 1 Pb at 2.89 Å"}, "shortest_distances_of_other_pairs_Å": {"Na–Y": 3.99}, "lowest_mixture_of_other_formulas": [{"formula": "NaYCl4", "space_group": "P-1", "share_of_atoms": 0.667, "formation_energy_eV_per_atom": -2.521, "structure_is_from": "the Materials Project"}, {"formula": "PbCl2", "space_group": "Pnma", "share_of_atoms": 0.333, "formation_energy_eV_per_atom": -1.464, "structure_is_from": "the Materials Project"}], "energy_above_that_mixture_meV_per_atom": 26}, "notes_on_the_results": {"notes": ["Through its 6 Cl, Na shares edges with 3 Y, and corners with 6 Pb. Through its 6 Cl, Pb shares corners with 6 Na and 6 Y. Through its 6 Cl, Y shares edges with 3 Na, and corners with 6 Pb.", "No moments survive from a start with parallel spins.", "The band gap is indirect, from Γ to M. The least direct gap lies at Γ."], "on_the_method": {"known_error": "On compounds with a large volume per atom in our tests, it missed measured formation enthalpies by 0.06 eV per atom and volumes by 1.7% on average. Its competing phases and elements may have used any of our builds. Put on one zero, their energies agreed within 0.13 meV per atom in nine of ten, but about one magnetic run in fifty ended in another state."}}, "run_times": {"relaxation_and_ground_state": ["The learned potential PET-MAD, first guess at the structure, which DFT may not use (18 atoms): 16 s on 4 vCPUs (AMD EPYC).", "r²SCAN+rVV10 single point, 3 runs (18 atoms): from 13 s (18 k-points) to 32 s (32 k-points, spin-polarised) on 4 vCPUs (Intel Xeon), summing to 69 s.", "r²SCAN+rVV10 relaxation (18 atoms, 32 k-points, 5 steps): 10 s on 16 vCPUs (Intel Xeon).", "r²SCAN+rVV10 single point with band energies (18 atoms, 32 k-points, bands at 25 k-points): 13 s on 16 vCPUs (Intel Xeon).", "r²SCAN+rVV10 single point with band energies (18 atoms, 32 k-points, bands at 9 k-points): 26 s on 4 vCPUs (Intel Xeon).", "r²SCAN+rVV10+SOC single point with band energies, 2 runs (18 atoms, 18 k-points): 11 s (bands at 9 k-points) and 23 s (with a search for the band edges over many further k-points) on 16 vCPUs (Intel Xeon).", "Together these used 23 vCPU-minutes."]}}